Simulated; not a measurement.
{"molecule": "PPhCl2", "what": "The cross section and rate for the ionisation of dichloro(phenyl)phosphine by electrons, with its polarisability, in the gas", "formula": "C6H5Cl2P", "ligands": {"Ph": "phenyl"}, "about": "Each species is calculated as one molecule in vacuum, in its lowest form found. Molecules are chosen to fill series, and some have never been made.", "series": ["The ions of MPhCl2, in the gas", "The ions of PCl2X, in the gas", "The ions of PPhX2, in the gas"], "method": {"structure": "The lowest form found of the neutral, a singlet, from starts that the learned potential OrbMol-v2 proposed. It was relaxed in ωB97X-D3(BJ), in PySCF.", "cross_section": "The binary-encounter-Bethe (BEB) model of Kim and Rudd (Phys. Rev. A 50, 3954), a formula with no fitted constant, on the binding and kinetic energies of Hartree–Fock orbitals from PySCF 2.15.1. Those are in def2-TZVP. The level with the largest share (95%) of the orbital that ωB97X-D3(BJ)'s ion lacks is moved to ωB97M-V's vertical ionisation energy, as is any that lies above that, and the others keep Hartree–Fock's energies, which are often too deep. The rates depend strongly on those levels, so they're rougher than the peak. It's the total over all the ions that a collision gives, but leaves out excitation followed by autoionisation. Orbitals of like energies are listed together. Atoms beyond Ne have that basis uncontracted, and SBKJC core potentials, after Huo and Kim (Chem. Phys. Lett. 319, 576). Ionisation from those cores is left out.", "on_G₀W₀'s_levels": "The same sum, on ωB97X-D3(BJ)'s orbitals in that basis, with their binding energies from PySCF's G₀W₀ (density-fitted, by analytic continuation), and with no level moved. Each estimates a band of the photoelectron spectrum, without spin–orbit coupling, though beyond about 20 eV a real band often breaks up into satellites. Levels that DFT puts deeper than 40 eV only keep DFT's energies, and are marked so. A level's make-up is Löwdin's, in the free atoms' orbitals.", "dipole_and_polarisability": "ωB97M-V without its VV10 term, in PySCF, with all electrons in x2c-TZVPPall and diffuse functions. The polarisability is the electronic part alone, from the dipole in small static fields."}, "checks_against_measurements": ["On 13 measured peak cross sections of main-group molecules (etchants, CO2 and halides of Si, Ga, Ge and Sn), BEB on Hartree–Fock's levels is off by a mean of 1.54 Å² (20.6%), and it misses the limits that were set beforehand (20% in values, 50% in their differences, and 85% of those with the right sign). Its mean signed error is -9.8%, and its largest is 3.71 Å². Its differences between related molecules are 38% off, and 10 of the 11 that are clearly not zero have the right sign. On those 13, BEB on G₀W₀'s levels is off by 22.7%, and misses the limits too. On 7 more (alcohols, oxides of nitrogen and C2H2), which are too few to judge, the two are off by 12.5% and 20.6%, or 16.1% and 19.5% with a rough value for SiMe4.", "The rates, and the cross sections away from the peak, aren't checked.", "On 240 measured photoelectron bands up to 20 eV, of 50 small closed-shell molecules with no metal (matched in order), G₀W₀ is off by a mean of 0.24 eV (1.6%) and at most 1.0 eV, which passes the limit of 3% that was set beforehand. On 58 measured first bands of closed shells, many with heavy atoms, G₀W₀ is off by a mean of 0.15 eV (1.3%) and at most 0.5 eV, which passes the limit of 3% that was set beforehand. Radicals' aren't checked.", "On 16 measured polarisabilities (of hydrides, halides, three metallocenes and OsO4), ωB97M-V is off by a mean of 0.31 Å³ (3.6%), which passes the limit of 6% that was set beforehand, as do its trends. It had no case like this one, so this counts as unchecked."], "vertical_ionisation_energy_eV": {"ωB97M-V": 9.48, "PBE0-D3(BJ)": 9.24, "r²SCAN-D4": 9.02, "B2GP-PLYP-D3(BJ)": 9.41, "CCSD(T)": 9.55}, "Hartree–Fock_orbitals_[binding_eV,kinetic_eV,electrons]": [[9.7, 28.4, 4], [10.2, 23.2, 2, "moved to the ionisation energy"], [12.2, 25.1, 2], [12.6, 28.3, 2], [12.9, 23.8, 2], [14.0, 30.8, 2], [14.0, 34.2, 2], [14.3, 24.5, 4], [15.6, 21.7, 2], [16.0, 29.4, 2], [16.5, 32.0, 2], [17.5, 33.8, 2], [17.6, 37.4, 2], [19.3, 26.3, 2], [21.1, 26.2, 2], [23.0, 38.6, 2], [23.5, 32.7, 2], [28.2, 41.3, 4], [29.7, 15.0, 2], [31.1, 17.7, 2], [32.0, 34.3, 2], [306.4, 435.9, 12]], "BEB_cross_section_Å²": {"10 eV": 0.181, "12 eV": 1.18, "15 eV": 3.35, "20 eV": 7.96, "30 eV": 14.7, "50 eV": 20.2, "70 eV": 21.3, "100 eV": 20.6, "200 eV": 16.1, "500 eV": 9.3, "1000 eV": 5.61}, "its_peak": {"eV": 72, "Å²": 21.3}, "BEB_rate_coefficient_for_Maxwellian_electrons_m³_per_s": {"kT = 2 eV": {"value": 6.1e-16, "with_the_methods'_highest_and_lowest_ionisation_energies": [6e-16, 6.8e-16]}, "kT = 3 eV": {"value": 4.7e-15, "with_the_methods'_highest_and_lowest_ionisation_energies": [4.7e-15, 5e-15]}, "kT = 5 eV": {"value": 2.9e-14, "with_the_methods'_highest_and_lowest_ionisation_energies": [2.9e-14, 3.1e-14]}, "kT = 10 eV": {"value": 1.5e-13, "with_the_methods'_highest_and_lowest_ionisation_energies": [1.5e-13, 1.5e-13]}}, "on_G₀W₀'s_levels": {"G₀W₀_levels_[binding_eV,kinetic_eV,electrons,make-up]": [[9.7, 24.4, 2, "37% Cl 3p, 37% P 3p"], [9.7, 30.4, 4, "92% C 2p"], [11.4, 25.3, 2, "98% Cl 3p"], [11.7, 29.2, 2, "68% Cl 3p, 21% C 2p"], [12.0, 23.8, 2, "89% Cl 3p"], [12.8, 30.8, 2, "38% C 2p, 37% Cl 3p"], [12.8, 37.4, 2, "67% C 2p, 29% H 1s"], [13.1, 25.1, 2, "75% C 2p"], [13.3, 23.5, 2, "61% Cl 3p"], [14.5, 21.9, 2, "55% Cl 3p"], [14.6, 29.8, 2, "52% C 2p"], [15.0, 32.8, 2, "71% C 2p, 24% H 1s"], [15.8, 36.1, 4, "64% C 2p"], [17.4, 26.3, 2, "50% C 2p, 23% H 1s"], [18.8, 29.0, 2, "40% C 2p"], [20.1, 39.1, 2, "51% C 2p, 30% C 2s"], [20.5, 30.8, 2, "38% C 2p, 22% C 2s"], [24.0, 41.9, 4, "57% C 2s, 26% C 2p"], [25.0, 15.1, 2, "88% Cl 3s"], [26.3, 24.4, 2, "41% Cl 3s, 28% C 2s"], [26.9, 27.9, 2, "46% C 2s, 23% Cl 3s"], [280.3, 435.4, 12, "99% C 1s", "DFT's"]], "BEB_cross_section_Å²": {"10 eV": 0.141, "12 eV": 1.18, "15 eV": 4.03, "20 eV": 9.48, "30 eV": 17.1, "50 eV": 23.0, "70 eV": 24.0, "100 eV": 23.0, "200 eV": 17.8, "500 eV": 10.2, "1000 eV": 6.16}, "its_peak": {"eV": 69, "Å²": 24.0}, "BEB_rate_coefficient_for_Maxwellian_electrons_m³_per_s": {"kT = 2 eV": 6.8e-16, "kT = 3 eV": 5.4e-15, "kT = 5 eV": 3.4e-14, "kT = 10 eV": 1.7e-13}, "agreement": "Its first level, at 9.61 eV, is 1% above ωB97M-V's vertical ionisation energy. Its peak is 13% above that on Hartree–Fock's levels, and its rate at kT = 3 eV is 15% above theirs."}, "in_ωB97M-V": {"dipole_moment_D": 2.82, "mean_polarisability_Å³": 18.5}, "atoms_in_ωB97X-D3(BJ)_Å": "P 0.000 0.000 0.000; C -1.544 -0.008 2.394; C -2.410 0.602 3.295; C -2.869 1.904 3.057; C -2.460 2.596 1.918; C -1.588 1.985 1.011; C -1.128 0.685 1.247; H -1.182 -1.024 2.573; H -2.734 0.063 4.190; H -3.550 2.379 3.769; H -2.818 3.612 1.733; H -1.263 2.523 0.114; Cl -0.933 -1.794 -0.371; Cl 1.525 -0.645 1.218", "run_times": ["ωB97X-D3(BJ) relaxations of a neutral species, with its vibrations, and its single points in four functionals and with spin–orbit coupling, and its ions at that structure, its Hartree–Fock orbitals and its dipole in small fields, in PySCF (14 atoms): 907 s on 8 vCPUs (AMD EPYC).", "ωB97X-D3(BJ) single points of a neutral and its cation, with the neutral's Hartree–Fock orbitals and G0W0 levels, in PySCF (14 atoms): 194 s on 8 vCPUs (Intel Xeon)."]}